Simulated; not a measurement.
{"material": "amorphous SiO₂/largely crystalline HfO₂ with an oxide layer of 75% Al and 25% V", "family": "dipole layers between amorphous silica and largely crystalline hafnia", "design": {"dopant": "V", "codopant": "Al", "share": 75}, "added_cations_1e14_per_cm2": {"Al": 5.44, "V": 1.81}, "method": "Learned potentials made this structure. NEP89 quenched the two films, and PET-MAD relaxed them, and then, with every mass set to 25 u, melted the middle of the stack at 5000 K, held it at 3200 K for 4.5 ps, cooled it to 1400 K in 9 ps and then to 100 K, and relaxed it. r²SCAN at 500 eV (PAW, Γ point, dipole correction) then relaxed it for up to 12 steps, towards 0.12 eV/Å. Atoms tagged 0 stayed where the potentials put them, and those tagged 2 moved as one body. The undoped stacks' and crystalline oxides' values were calculated beforehand in the DFT code, with the same PAW files. A threshold shift is the vacuum step of a blank, which is the same stack with a layer of HfO₂, less this stack's.", "check_against_measurements": "This method missed its check: for six elements, differences between mean shifts were 0.32 V off, where 0.25 was allowed and predicting no change gives 0.44. That supports a large change's direction, and not its size. The other quantities are unchecked. Measured with Al alone, in other stacks: +40 mV for each 10¹⁴/cm² (Suarez-Segovia et al., IEEE Electron Device Letters), and +0.12 V for 0.56 nm of its oxide (Zheng et al., IEEE Transactions on Electron Devices, 2022). No measured shift was compared for V.", "limits": "There is no silicon channel, gate metal or fixed charge, and the layer was put at the interface by hand. The potentials have no explicit long-range electrostatics. PET-MAD's energies favour large dipoles more than r²SCAN's do, so it probably exaggerates differences between layers. The slab's free faces can set its gap. The melt's height is fixed by an assumed volume for each oxide, which the added thickness mostly repeats.", "note": "This is one small glass. Its step scatters from glass to glass by 0.6 to 1.2 V, depending on the layer, so only the mean of many is a prediction. A state's shares are as the DFT code divides it among the atoms, and another division would give other shares.", "zero_of_the_shifts": "The blank only adds HfO₂ to HfO₂, which should shift nothing, yet its vacuum step lies 0.26 ± 0.05 V from that of the stack with no layer, for an unknown cause. So the zero of these shifts is unsure by about that much, and those from the blank were mostly more negative than the measured ones.", "threshold_shift_of_all_cells_V": {"mean": 0.284, "standard_error": 0.077, "cells": 127, "mean_from_the_stack_with_no_layer": 0.555}, "r2SCAN": {"vacuum_step_hafnia_less_silica_eV": -1.935, "slab_gap_eV": 2.237, "highest_filled_state_shares": {"O": 0.96, "Si": 0.0, "Hf": 0.03, "Al": 0.01, "V": 0.0}, "lowest_empty_state_shares": {"O": 0.22, "Si": 0.01, "Hf": 0.0, "Al": 0.01, "V": 0.75}, "threshold_shift_V": 0.57, "largest_force_left_eV_per_angstrom": 0.118, "dopants": {"Al": {"effective_coordination_number": 3.94, "oxygen_bond_angstrom": 1.787, "share_of_its_oxygens_on_Si": 0.42, "share_of_its_oxygens_on_Hf": 0.58}, "V": {"effective_coordination_number": 3.01, "oxygen_bond_angstrom": 1.707, "share_of_its_oxygens_on_Si": 0.43, "share_of_its_oxygens_on_Hf": 0.43}}, "Si_O_Si_bridges": 40, "oxygens_on_one_Si": 17, "O_O_bonds": 0}, "structure_from_the_learned_potentials": {"cell_angstrom": [10.5, 10.5, 29.0], "elements": "O O O O O Si Si O Si Si Si Si O O O O O O Si O O O Si O Si Si O Si Si O O O O O O Si O O O O Si O O O O Si Si Si O O O Si Si Si O O O O O O O Si O O O Si O O Si Si O O Hf O O O Hf Hf O O O O Hf O O Hf O O Hf O Hf O O O Hf O O O O O Hf Hf O O O O O O O Hf O O O O O O O Hf Hf Hf Hf O O O O O Hf O O Hf Hf O O Hf Hf O O Hf Hf O Hf Hf O O Al O Al O O Al O O V O O O Al O O Al O Al V O O O", "tags": "0001110111010010110000111011001110100011000101001010110000100111100011111221121121211121112222111222211222222112111211222111222222121121121112211111111111111111111111", "positions_angstrom": [[0.65, 7.372, 8.788], [7.923, 1.244, 9.017], [8.606, 9.774, 6.004], [4.612, 9.844, 13.537], [2.664, 10.34, 11.558], [7.681, 6.784, 10.228], [7.054, 9.508, 6.446], [6.249, 7.201, 10.881], [7.855, 2.846, 9.342], [4.955, 6.815, 11.813], [3.577, 5.791, 7.379], [3.323, 9.302, 12.669], [9.646, 9.429, 8.311], [1.666, 3.479, 5.452], [8.903, 7.864, 10.292], [0.365, 2.667, 7.55], [3.961, 1.099, 15.546], [1.254, 6.172, 13.932], [6.63, 6.561, 7.182], [2.725, 1.775, 7.073], [2.504, 6.864, 6.78], [7.392, 6.573, 8.626], [1.038, 3.358, 11.893], [0.977, 1.797, 11.355], [8.829, 8.984, 15.076], [6.426, 0.661, 8.754], [5.451, 0.851, 10.044], [8.597, 4.127, 11.856], [10.016, 9.482, 6.743], [9.395, 3.806, 5.679], [8.79, 3.085, 10.612], [8.247, 5.53, 11.105], [7.47, 3.847, 13.029], [0.58, 0.2, 6.56], [5.477, 6.514, 13.311], [1.262, 1.297, 7.563], [8.175, 3.65, 7.992], [7.003, 2.709, 5.753], [6.375, 3.292, 9.851], [3.813, 3.163, 9.897], [0.353, 3.848, 6.403], [1.536, 0.612, 8.992], [5.041, 6.431, 7.47], [5.086, 2.486, 12.06], [3.737, 4.37, 6.633], [10.398, 6.664, 14.732], [5.783, 1.675, 6.062], [3.136, 2.977, 6.068], [9.47, 7.869, 14.072], [4.432, 2.27, 5.335], [2.063, 3.645, 13.179], [7.929, 3.869, 6.405], [3.167, 4.64, 10.186], [1.401, 0.349, 10.636], [6.676, 9.743, 8.019], [6.801, 7.912, 6.277], [5.627, 1.62, 7.696], [6.175, 0.134, 5.62], [4.151, 5.502, 11.183], [0.434, 5.36, 7.02], [0.163, 8.031, 6.327], [10.184, 8.519, 9.536], [0.399, 9.534, 10.612], [7.508, 9.81, 14.505], [0.63, 7.498, 15.98], [0.928, 6.899, 7.233], [2.892, 5.455, 8.81], [7.207, 5.324, 6.295], [5.142, 2.422, 10.481], [3.563, 2.556, 18.741], [1.676, 4.337, 10.767], [0.202, 9.316, 18.849], [1.619, 0.204, 19.44], [1.575, 0.129, 21.652], [10.32, 8.234, 23.662], [6.807, 6.432, 19.902], [7.03, 2.192, 18.158], [3.323, 1.545, 22.136], [2.259, 8.881, 13.834], [10.376, 1.098, 20.048], [6.824, 0.175, 23.607], [1.839, 4.31, 15.674], [10.321, 6.794, 22.139], [6.972, 0.781, 19.846], [6.655, 5.956, 15.971], [8.701, 4.917, 19.505], [5.071, 7.908, 21.849], [4.986, 6.294, 17.977], [3.513, 7.741, 18.398], [5.427, 8.696, 18.631], [5.072, 9.382, 23.237], [8.583, 5.38, 21.653], [3.322, 0.176, 23.608], [8.569, 7.906, 21.851], [5.018, 0.053, 19.201], [9.512, 5.417, 15.193], [8.718, 0.882, 17.844], [6.818, 8.234, 23.665], [5.072, 2.66, 21.845], [6.823, 5.424, 23.608], [5.072, 4.131, 23.236], [1.573, 5.274, 19.599], [6.482, 1.616, 14.372], [10.325, 5.425, 23.612], [3.322, 5.426, 23.61], [3.323, 8.236, 23.663], [8.583, 0.128, 21.653], [1.574, 5.378, 21.653], [10.324, 0.174, 23.61], [10.111, 7.598, 18.038], [0.039, 4.084, 19.508], [8.572, 2.657, 21.85], [3.139, 9.315, 19.609], [1.634, 6.77, 18.205], [8.553, 6.062, 17.793], [1.571, 7.907, 21.852], [8.26, 8.5, 18.894], [5.537, 10.238, 15.214], [3.32, 6.796, 22.138], [6.82, 6.795, 22.139], [1.572, 9.381, 23.238], [5.13, 2.249, 19.038], [3.279, 4.07, 19.482], [3.434, 6.545, 20.059], [5.077, 0.132, 21.652], [10.324, 2.984, 23.66], [8.572, 9.38, 23.238], [6.82, 2.986, 23.661], [1.575, 2.657, 21.848], [1.574, 4.13, 23.237], [8.817, 10.3, 19.551], [3.324, 2.985, 23.662], [6.889, 3.869, 19.584], [5.248, 5.125, 19.609], [6.821, 1.547, 22.137], [10.206, 6.595, 19.903], [8.553, 8.283, 16.498], [8.575, 4.13, 23.237], [6.826, 7.472, 17.675], [3.314, 0.77, 18.106], [8.038, 4.511, 16.151], [10.323, 1.544, 22.136], [5.073, 5.381, 21.651], [2.968, 1.68, 20.09], [9.911, 1.125, 16.565], [8.569, 3.564, 17.813], [5.31, 6.715, 15.026], [3.87, 8.024, 11.809], [6.294, 3.191, 16.536], [2.679, 0.34, 16.527], [2.876, 9.019, 16.607], [10.126, 3.989, 12.442], [8.24, 1.141, 14.331], [1.064, 0.875, 17.062], [3.5, 6.512, 15.21], [3.462, 3.143, 17.235], [2.315, 7.9, 15.271], [4.573, 3.833, 14.513], [9.003, 2.315, 15.496], [4.59, 2.801, 15.962], [5.975, 0.458, 17.313], [5.866, 3.134, 13.411], [2.512, 4.867, 14.384], [9.666, 10.407, 15.247], [8.829, 1.284, 12.891], [5.673, 8.292, 15.908]]}, "structure_after_r2SCAN": {"cell_angstrom": [10.5, 10.5, 29.0], "elements": "O O O O O Si Si O Si Si Si Si O O O O O O Si O O O Si O Si Si O Si Si O O O O O O Si O O O O Si O O O O Si Si Si O O O Si Si Si O O O O O O O Si O O O Si O O Si Si O O Hf O O O Hf Hf O O O O Hf O O Hf O O Hf O Hf O O O Hf O O O O O Hf Hf O O O O O O O Hf O O O O O O O Hf Hf Hf Hf O O O O O Hf O O Hf Hf O O Hf Hf O O Hf Hf O Hf Hf O O Al O Al O O Al O O V O O O Al O O Al O Al V O O O", "tags": "0001110111010010110000111011001110100011000101001010110000100111100011111221121121211121112222111222211222222112111211222111222222121121121112211111111111111111111111", "positions_angstrom": [[0.65, 7.372, 8.788], [7.923, 1.244, 9.017], [8.606, 9.774, 6.004], [4.79, 9.609, 13.14], [2.764, 10.287, 11.363], [7.688, 6.79, 10.208], [7.054, 9.508, 6.446], [6.228, 7.217, 10.758], [7.832, 2.844, 9.317], [4.945, 6.696, 11.615], [3.577, 5.791, 7.379], [3.408, 9.183, 12.393], [9.646, 9.429, 8.311], [1.666, 3.479, 5.452], [8.911, 7.854, 10.293], [0.365, 2.667, 7.55], [4.136, 0.856, 15.068], [1.573, 6.111, 13.596], [6.63, 6.561, 7.182], [2.725, 1.775, 7.073], [2.504, 6.864, 6.78], [7.392, 6.573, 8.626], [1.071, 3.274, 11.82], [0.988, 1.708, 11.353], [8.993, 8.733, 14.563], [6.426, 0.661, 8.754], [5.448, 0.82, 10.034], [8.657, 4.15, 11.828], [10.016, 9.482, 6.743], [9.395, 3.806, 5.679], [8.751, 3.121, 10.588], [8.211, 5.549, 11.149], [7.619, 3.82, 13.127], [0.58, 0.2, 6.56], [5.532, 6.336, 13.058], [1.262, 1.297, 7.563], [8.175, 3.65, 7.992], [7.003, 2.709, 5.753], [6.34, 3.283, 9.78], [3.765, 3.059, 9.776], [0.353, 3.848, 6.403], [1.536, 0.612, 8.992], [5.041, 6.431, 7.47], [5.096, 2.529, 11.959], [3.737, 4.37, 6.633], [10.62, 6.486, 14.269], [5.783, 1.675, 6.062], [3.136, 2.977, 6.068], [9.674, 7.639, 13.561], [4.432, 2.27, 5.335], [2.123, 3.49, 13.07], [7.929, 3.869, 6.405], [3.155, 4.54, 10.104], [1.42, 0.298, 10.592], [6.676, 9.743, 8.019], [6.801, 7.912, 6.277], [5.627, 1.62, 7.696], [6.175, 0.134, 5.62], [4.199, 5.334, 11.068], [0.434, 5.36, 7.02], [0.163, 8.031, 6.327], [10.186, 8.51, 9.527], [0.411, 9.5, 10.612], [7.666, 9.527, 13.966], [0.75, 7.339, 15.56], [0.928, 6.899, 7.233], [2.892, 5.455, 8.81], [7.207, 5.324, 6.295], [5.113, 2.397, 10.39], [3.734, 2.276, 18.265], [1.669, 4.252, 10.683], [0.407, 9.047, 18.342], [1.842, -0.122, 18.881], [1.808, -0.192, 21.089], [10.553, 7.913, 23.099], [7.021, 6.14, 19.336], [7.232, 1.946, 17.592], [3.556, 1.224, 21.572], [2.369, 8.855, 13.6], [10.614, 0.831, 19.492], [7.057, -0.145, 23.044], [1.963, 4.303, 15.493], [10.554, 6.473, 21.575], [7.19, 0.555, 19.303], [6.894, 5.709, 15.515], [8.951, 4.617, 18.916], [5.304, 7.588, 21.285], [5.208, 6.003, 17.437], [3.752, 7.465, 17.859], [5.667, 8.426, 18.184], [5.305, 9.061, 22.674], [8.816, 5.059, 21.089], [3.555, -0.145, 23.045], [8.802, 7.585, 21.287], [5.222, -0.228, 18.691], [9.752, 5.231, 14.715], [8.919, 0.639, 17.277], [7.051, 7.914, 23.102], [5.305, 2.339, 21.282], [7.056, 5.104, 23.044], [5.305, 3.81, 22.672], [1.797, 4.997, 19.028], [6.654, 1.364, 13.934], [10.558, 5.104, 23.049], [3.555, 5.106, 23.047], [3.556, 7.915, 23.1], [8.816, -0.192, 21.089], [1.807, 5.058, 21.09], [10.557, -0.147, 23.047], [10.32, 7.326, 17.528], [0.282, 3.791, 18.856], [8.806, 2.336, 21.287], [3.374, 9.02, 19.106], [1.866, 6.513, 17.677], [8.824, 5.834, 17.293], [1.804, 7.586, 21.288], [8.499, 8.242, 18.415], [5.758, 9.989, 14.796], [3.554, 6.475, 21.574], [7.053, 6.475, 21.575], [1.806, 9.06, 22.674], [5.321, 2.015, 18.441], [3.513, 3.78, 19.012], [3.67, 6.243, 19.503], [5.31, -0.188, 21.089], [10.557, 2.664, 23.096], [8.806, 9.059, 22.674], [7.054, 2.665, 23.098], [1.808, 2.336, 21.285], [1.808, 3.81, 22.674], [9.047, 10.066, 18.988], [3.558, 2.664, 23.098], [7.135, 3.58, 19.032], [5.466, 4.811, 19.053], [7.054, 1.226, 21.573], [10.465, 6.278, 19.382], [8.714, 8.057, 15.992], [8.809, 3.81, 22.674], [7.081, 7.203, 17.246], [3.516, 0.462, 17.579], [8.236, 4.236, 15.465], [10.557, 1.223, 21.572], [5.306, 5.06, 21.088], [3.187, 1.368, 19.562], [10.108, 0.879, 15.994], [8.734, 3.33, 17.168], [5.468, 6.494, 14.759], [3.787, 7.833, 11.561], [6.396, 2.916, 15.986], [2.848, 0.047, 15.995], [3.057, 8.752, 16.199], [10.185, 3.958, 12.36], [8.388, 0.86, 13.794], [1.243, 0.587, 16.503], [3.673, 6.334, 14.978], [3.451, 2.834, 16.782], [2.443, 7.659, 14.867], [4.583, 3.724, 14.293], [9.208, 2.049, 14.906], [4.654, 2.516, 15.602], [6.178, 0.188, 16.795], [5.989, 3.021, 13.284], [2.756, 4.687, 14.209], [9.82, 10.158, 14.692], [8.864, 1.061, 12.323], [5.862, 8.065, 15.539]]}, "run_times": ["melt and quench of 2 cells with the learned potential PET-MAD, 64 runs (166 atoms): 2,394 to 5,449 s each on 4 vCPUs (AMD EPYC, Intel Xeon).", "r²SCAN relaxation, 128 runs (166 atoms): 111 to 646 s each on 16 vCPUs (AMD EPYC, Intel Xeon).", "HSE06 single point, 4 runs (166 atoms): 408 to 1,117 s each on 16 vCPUs (AMD EPYC, Intel Xeon)."]}